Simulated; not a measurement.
{"formula": "Sc4Pd2AuZn", "space_group": "R-3m", "property": "surface energy and work function", "of": {"face": "(1 0 -1 1)", "terminations": ["Pd, with Sc at 0.48 Å beneath it as cut", "Sc, with Zn at 0.50 Å beneath it as cut"]}, "method": {"name": "r²SCAN on a slab", "program": "dft", "known_error": "In our r²SCAN tests, work functions were 0.2 eV too low on average and up to 0.7 (37 faces of 16 crystals), and five elements' mean surface energies within 21% of measurement; compounds' are untested."}, "notes": ["The surface stress is rough: in our test on one face of a metal, it went from 0.8 to 1.9 N/m with the mesh and the thickness.", "The cut breaks 16.3 Sc–Pd (2.84 to 3.02 Å), 13.6 Sc–Sc (3.32 to 3.34 Å), 8.1 Pd–Zn (3.26 Å), 8.1 Sc–Au (2.88 Å), 8.1 Sc–Zn (2.88 Å) and 5.4 Pd–Au (3.40 Å) bonds per nm², for the two new faces together.", "The slab's two sides differ, so its energy and stress are their means, and any pair of numbers is in the order of the terminations.", "The slab is bare and stoichiometric. A learned potential (PET-OMat) chose its cut and starting positions, from which r²SCAN relaxed it, with its middle held. A reconstruction may have been missed, and no other thickness was tried.", "The values leave out spin–orbit coupling."], "values": {"mean_surface_energy_J_per_m2": 1.54, "work_function_eV": [3.68, 3.34], "mean_tensile_surface_stress_averaged_over_directions_N_per_m": 0.8, "outer_atoms_move_out_from_slab_middle_A": [{"Pd": -0.37}, {"Sc": -0.16}]}, "structure": {"cell": {"a": 4.696, "c": 23.162}, "sites": [["Sc", "6c", 0, 0, 0.1247], ["Sc", "6c", 0, 0, 0.3753], ["Pd", "6c", 0, 0, 0.2448], ["Au", "3a", 0, 0, 0], ["Zn", "3b", 0, 0, 0.5]], "relaxed_in": "r²SCAN", "starting_structure": "a calculated one from the Alexandria database", "slab": {"atoms": 24, "thickness_A": 12.0, "surface_cell": {"a": 4.7, "b": 8.18, "gamma": 106.7}}}, "ground_state": {"method": "r²SCAN", "program": "dft", "energy_above_hull_meV_per_atom": 16, "magnetic_order": "none"}, "notes_on_the_results": {"notes": ["Another cut of this face gives 1.45 J/m²."]}, "run_times": {"this_property": ["The learned potential PET-OMat, first guess at the structure, which DFT may not use (8 atoms): 10 s on 4 vCPUs (Intel Xeon).", "The learned potential PET-OMat, screening and relaxations of candidate slabs, 3 runs (at most 112 atoms): from 41 s (1 face) to 2.2 min (15 faces) on 16 vCPUs (Intel Xeon), summing to 3.6 min.", "r²SCAN relaxation in a fixed cell, 5 runs (cell with vacuum): from 18 s (16 atoms, 64 k-points, 4 steps) to 2.4 min (48 atoms, 20 k-points, 10 steps) on 16 vCPUs (AMD EPYC), summing to 4.9 min.", "r²SCAN single point, 9 runs: from 14 s (16 atoms, 144 k-points, cell with vacuum) to 4.8 min (48 atoms, 42 k-points, cell with vacuum) on 16 vCPUs, summing to 11 min.", "r²SCAN single point (8 atoms, 1,296 k-points): 38 s on 4 vCPUs (AMD EPYC).", "Together these used 5.4 vCPU-hours.", "These runs were for 5 cuts of its faces together."]}}